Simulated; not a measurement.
{"formula": "Ag2SbTe2", "space_group": "P-1", "property": "orbital make-up of the electronic states", "method": {"name": "r²SCAN+rVV10, with Löwdin's projections of the states", "program": "our DFT code", "known_error": "In our tests on 61 crystals, our DFT code and VASP agreed within 0.05 eV on a centre and 1 point on a share nine times in ten, but another choice of orbitals often changes a share by 10 to 60% of itself, and typically moves a centre by 0.1 eV, or by 0.3 for an early metal's d and 0.7 for a metal's p."}, "notes": ["Our DFT code projects the states on free atoms' orbitals, made orthogonal by Löwdin's method, and our own script averages over energy, so counts and shares are approximate.", "A shell's centre is the mean energy of the middle 80% of its filled states, over all its element's atoms, and its marks are the means around their 10% and 90% points. Its count includes its share of the bonds, so a formally empty shell has one too.", "Energies are from the Fermi level, and states are counted down to −12 eV, or −17 for Sb 5s, Sb 5p, Te 5s and Te 5p. A shell may have gaps between its marks, so its centre is a mean and needn't be a level. Weight in a distant band can pull a mark far out, and the centre too.", "Densities of states are of both spins, and are converged to about 5%, except beside narrow peaks and in dips. Those at the Fermi level are averaged over about 0.1 eV, so beside a steep edge they take in its tail.", "The rest of the states lies in shells that aren't named, such as most elements' outer s, or in no orbital, as between the atoms. Most metals' empty p shells aren't projected on, so their neighbours' counts and shares take in part of that weight.", "These states are calculated without spin–orbit coupling, which would split Sb 5p and Te 5p.", "The remaining notes are on the crystal's structure and ground state.", "r²SCAN+rVV10 puts Cu's and Ag's filled d levels too high, so such a compound's gap is typically 0.6 to 1.1 eV too narrow, and can close."], "caution": "The crystal's structure or ground state is in some doubt; see the notes after the results.", "structure": {"cell": {"a": 4.699, "b": 6.902, "c": 9.862, "alpha": 101.41, "beta": 103.29, "gamma": 109}, "sites": [["Ag", "2i", -0.0151, 0.173, 0.3243], ["Ag", "2i", 0.3267, 0.6413, 0.5056], ["Sb", "2i", 0.2712, 0.5648, 0.9072], ["Te", "2i", 0.2003, 0.2668, 0.6426], ["Te", "2i", 0.64, 0.9169, 0.8334]], "relaxed_in": "r²SCAN+rVV10", "starting_structure": "a calculated one from the Alexandria database"}, "values": {"filled_shells": {"Ag 4d": {"electrons_per_atom": 9.9, "centre_eV": -4.61, "lower_mark_eV": -5.6, "upper_mark_eV": -3.3}, "Sb 5s": {"electrons_per_atom": 1.8, "centre_eV": -9.28, "lower_mark_eV": -12.5, "upper_mark_eV": -3.7}, "Sb 5p": {"electrons_per_atom": 3.0, "centre_eV": -3.41, "lower_mark_eV": null, "upper_mark_eV": -1.1}, "Te 5s": {"electrons_per_atom": 1.9, "centre_eV": -11.53, "lower_mark_eV": -12.6, "upper_mark_eV": -6.6}, "Te 5p": {"electrons_per_atom": 4.5, "centre_eV": -2.98, "lower_mark_eV": -5.8, "upper_mark_eV": -0.8}}, "states_at_the_fermi_level_per_eV_per_atom": 0.009, "mean_states_per_eV_per_atom_in_ranges_from_the_fermi_level": {"−1.5 to 0 eV": 0.46, "−0.3 to 0 eV": 0.15, "0 to 0.3 eV": 0.015, "0 to 1.5 eV": 0.3}, "shares_at_the_fermi_level_percent": {"Te 5p": 68, "Ag 4d": 13, "Sb 5p": 11, "Te 5s": 1, "Sb 5s": 1, "the rest": 6}, "states_at_the_fermi_level_per_eV_per_atom_of_its_element": {"Ag 4d": 0.003, "Sb 5s": 0.0, "Sb 5p": 0.005, "Te 5s": 0.0, "Te 5p": 0.015}}, "ground_state": {"method": "r²SCAN+rVV10", "program": "our DFT code", "energy_above_hull_meV_per_atom": 80, "magnetic_order": "none"}, "notes_on_the_results": {"notes": ["Part of Sb 5p lies far down, among the s bands, which pull its lower mark down to −8.3 eV, so that isn't given as a value.", "Within 1.5 eV of the Fermi level the density of states, per eV and atom and averaged over about 0.1 eV, is highest (0.69) at the lower end of that range. Within 1.5 eV of the Fermi level it is lowest (0.005) at +0.05 eV.", "The remaining notes are on the crystal's structure and ground state.", "The crystal's relaxation moved far from the starting structure."]}, "run_times": {"this_property": ["Our DFT code, r²SCAN+rVV10 single point with density of states (10 atoms, 140 k-points, 1,232-point k-mesh for the density of states): 74 s on 16 vCPUs (AMD EPYC)."]}}